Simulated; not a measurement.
{"formula": "MgRhGa4", "space_group": "Pmma", "property": "relaxed structure and formation energy", "method": {"name": "r²SCAN", "program": "dft", "known_error": "On alloys and other crystals with few anions or none in our tests, it missed measured formation enthalpies by 0.05 eV per atom and volumes by 1.5% on average. Its competing phases and elements may have used any of our builds. Put on one zero, their energies agreed within 0.13 meV per atom in nine of ten, but about one magnetic run in fifty ended in another state."}, "notes": ["A learned potential took the relaxation's first steps, and DFT finished it. No distortion of lower symmetry was looked for, except any that an order of spins or orbitals brings, so the crystal may be unstable against one.", "The hull is built from a list of measured and predicted phases of these elements, in the same method. Most of those were relaxed by a learned potential and then loosely by DFT, which in a few left the potential's cell as it was.", "In our tests the cohesive energies of 22 transition metals missed by 0.4 eV per atom on average, and a compound carries its elements' errors in proportion.", "The states at the Fermi level are averaged over about 0.1 eV.", "A label such as Ga1 counts that element's sites, in the structure's order.", "The formation energy is relative to hcp Mg, fcc Rh and α-Ga.", "Our list of phases has no other structure of this formula, so none was compared."], "values": {"formation_energy_eV_per_atom": -0.36, "energy_above_hull_meV_per_atom": 31, "cohesive_energy_eV_per_atom": 3.44, "band_gap_eV": 0.0, "states_at_fermi_level_per_eV_per_atom": 0.21, "unenhanced_sommerfeld_coefficient_mJ_per_K2_per_mol_of_atoms": 0.51, "density_g_per_cm3": 6.66, "volume_Å3_per_atom": 16.89, "magnetic_order": "none", "dimensions_of_bonding": 3, "is_polar": false, "nearest_neighbours_Å": {"Rh–Ga": 2.39, "Ga–Ga": 2.58, "Mg–Rh": 2.63}, "neighbours": {"Mg": "1 Rh at 2.63 Å and 12 Ga at 2.88 to 3.35 Å", "Rh": "8 Ga (2 at 2.39, 4 at 2.59 and 2 at 2.64 Å) and 1 Mg at 2.63 Å", "Ga1": "2 Rh at 2.39 Å (180° apart), 8 Ga (4 at 2.82 and 4 at 2.87 Å) and 2 Mg at 3.35 Å", "Ga2": "2 Rh at 2.64 Å, 8 Ga (4 at 2.82, 2 at 2.92 and 2 at 3.04 Å) and 2 Mg at 2.88 Å [distorted cuboctahedron]", "Ga3": "6 Ga at 2.58 to 3.12 Å, 2 Rh at 2.59 Å and 4 Mg (2 at 3.07 and 2 at 3.16 Å)"}, "shortest_distances_of_other_pairs_Å": {"Mg–Mg": 3.82, "Rh–Rh": 3.82}, "lowest_mixture_of_other_formulas": [{"formula": "Mg3Rh2Ga7", "space_group": "C2/c", "share_of_atoms": 0.64, "formation_energy_eV_per_atom": -0.427, "structure_is_by_analogy": true}, {"formula": "Rh4Ga21", "space_group": "Cmce", "share_of_atoms": 0.333, "formation_energy_eV_per_atom": -0.308, "structure_is_from": "the Materials Project"}, {"formula": "MgRhGa2", "space_group": "P2_1/c", "share_of_atoms": 0.027, "formation_energy_eV_per_atom": -0.572, "structure_is_by_analogy": true}], "energy_above_that_mixture_meV_per_atom": 31}, "structure": {"cell": {"a": 8.029, "b": 3.818, "c": 6.61}, "sites": [["Mg", "2e", 0.25, 0, 0.4052], ["Rh", "2e", 0.25, 0, 0.8026], ["Ga", "2a", 0, 0, 0], ["Ga", "2f", 0.25, 0.5, 0.0783], ["Ga", "4j", 0.0559, 0.5, 0.6827]], "relaxed_in": "r²SCAN", "before_relaxation": {"source": "a guess, made by putting other elements into a known structure and scaling its cell", "space_group": "Pmma", "cell": {"a": 8.094, "b": 3.872, "c": 6.697}, "sites": [["Mg", "2e", 0.25, 0, 0.4088], ["Rh", "2e", 0.25, 0, 0.809], ["Ga", "2a", 0, 0, 0], ["Ga", "2f", 0.25, 0.5, 0.0706], ["Ga", "4j", 0.0655, 0.5, 0.6848]]}}, "notes_on_the_results": {"notes": ["No moments survive from a start with parallel spins."]}, "run_times": {"relaxation_and_ground_state": ["The learned potential PET-MAD, first guess at the structure, which DFT may not use (12 atoms): 12 s on 4 vCPUs (AMD EPYC).", "r²SCAN single point, 4 runs (12 atoms): from 11 s (168 k-points, light settings) to 25 s (440 k-points) on 4 vCPUs, summing to 70 s.", "r²SCAN relaxation, 2 runs (12 atoms): 16 s (440 k-points, 5 steps) and 19 s (200 k-points, 7 steps) on 16 vCPUs (AMD EPYC).", "r²SCAN single point with band energies (12 atoms, 250 k-points, bands at 204 k-points): 12 s on 16 vCPUs (AMD EPYC).", "Together these used 18 vCPU-minutes."]}}